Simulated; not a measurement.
{"formula": "Bi2WO6", "space_group": "Aea2", "property": "dielectric response", "method": {"name": "r²SCAN perturbation theory, at 0 K", "program": "dft"}, "notes": ["r²SCAN can greatly overstate the polar distortion of a salt of Pb or Bi, and the frequencies and the static permittivity may then be well off.", "The indices and the reflectance, at normal incidence, hold well below the gap and above the vibrations, and the polarisability is by Clausius and Mossotti's relation. A single permittivity is a mean over directions, and the single index and the reflectance follow from the mean electronic permittivity. The principal indices are listed lowest first, and the birefringence is their spread.", "Tensors have x along a and y in the plane of a and b, and a Born tensor is that of the atom at its site's listed position, with a row for each direction of the field. An element's sites are numbered in the structure's order.", "The listed frequencies are harmonic, at Γ and transverse, with each degenerate set given once, and a negative one is imaginary. Stability away from Γ wasn't calculated."], "caution": "Some of these results are doubtful; see the notes after them.", "values": {"static_permittivity": null, "electronic_permittivity": 5.66, "ionic_permittivity": null, "refractive_index": 2.38, "principal_refractive_indices": [2.349, 2.392, 2.396], "birefringence": 0.047, "reflectance_below_the_gap": 0.167, "electronic_polarisability_Å3_per_formula_unit": 18.2, "static_permittivity_tensor": null, "electronic_permittivity_tensor": [[5.72, 0, 0], [0, 5.74, 0], [0, 0, 5.52]], "born_charges_e": [{"site": "Bi", "mean": 4.66, "tensor": [[4.72, -0.42, -0.3], [-0.82, 4.42, -0.53], [-0.27, -0.01, 4.84]]}, {"site": "W", "mean": 7.52, "tensor": [[7.98, 0.52, 0], [0.41, 8.02, 0], [0, 0, 6.56]]}, {"site": "O1", "mean": -2.96, "tensor": [[-2.13, -1.23, -0.02], [-1.16, -4.49, 1.3], [-0.29, 0.65, -2.25]]}, {"site": "O2", "mean": -2.85, "tensor": [[-2.97, 0.59, -0.17], [0.29, -2.6, 0.33], [0.21, 0.25, -2.96]]}, {"site": "O3", "mean": -2.62, "tensor": [[-3.61, 0.41, -2.1], [0.39, -1.33, 0.24], [-2.01, 0.32, -2.9]]}], "infrared_active_frequencies_cm-1": [-33, 58, 63, 64, 80, 88, 93, 124, 133, 137, 150, 154, 178, 187, 211, 234, 248, 250, 268, 289, 296, 297, 307, 346, 354, 386, 414, 416, 422, 437, 500, 518, 603, 682, 702, 731, 802, 818], "permittivity_that_each_adds": null, "other_optical_frequencies_cm-1": [70, 86, 105, 196, 291, 302, 321, 340, 418, 452, 553, 689, 990], "highest_polar_longitudinal_frequency_cm-1": 834}, "measured": ["Measured on Bi2WO6 (orthorhombic Aurivillius, Pca21): highest zone-centre phonon 816 cm⁻¹ (powder, 300 K, Raman)."], "structure": {"cell": {"a": 5.496, "b": 16.562, "c": 5.518}, "sites": [["Bi", "8b", 0.0246, 0.1733, 0], ["W", "4a", 0, 0, 0.463], ["O", "8b", 0.0774, 0.1071, 0.3889], ["O", "8b", 0.2341, 0.2494, 0.7131], ["O", "8b", 0.2434, 0.4795, 0.1703]], "relaxed_in": "r²SCAN", "starting_structure": "a calculated one from the Materials Project"}, "ground_state": {"method": "r²SCAN", "program": "dft", "energy_above_hull_meV_per_atom": 0, "magnetic_order": "none"}, "notes_on_the_results": {"notes": ["The static permittivity is too unsure to count as a result. A vibration at Γ is imaginary, at 33i cm⁻¹, so in r²SCAN the crystal would distort, unless zero-point motion or heat holds it. The ions' response holds only at a minimum. Moving the atoms along the vibration at 33i cm⁻¹ would lower the space group to Pc. From the electrons and the real vibrations alone, the static permittivity would be 39.9 along a, 48.0 along b and 31.5 along c, with a mean of 39.8.", "The lowest optical vibration's kinetic energy is 94% O, and the highest one's 98% O.", "By site, the lowest vibration's kinetic energy is 92% O3.", "The remaining notes are on the crystal's structure and ground state.", "Without spin–orbit coupling, a wide gap in r²SCAN of an oxide of Bi is typically within about 10% of the measured edge of absorption."], "on_the_method": {"known_error": "In our tests of r²SCAN on salts of Pb or Bi, without spin–orbit coupling, no electronic permittivity under 10 was compared with a measurement."}}, "run_times": {"this_property": ["r²SCAN DFPT Γ-point phonons, permittivity and Born charges with their ground state (18 atoms, 75 k-points, 144-point k-mesh for the field's response in a reduced basis): 8.1 min on 16 vCPUs (AMD EPYC)."]}}